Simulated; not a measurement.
{"formula": "Tl2TcCl6", "space_group": "P-3m1", "property": "band gap", "method": {"name": "HSE06, without phonons or spin–orbit coupling", "program": "dft", "known_error": "In our one test on a magnet of a 4d or 5d metal HSE06's gap was about 2 eV wider than the measured one, and in 44 magnetic insulators of 3d metals it missed by 0.7 eV on average."}, "notes": ["Whether the gap is direct is judged in the zone of the magnetic cell, which is twice as large as the crystal's primitive cell and folds its bands.", "Excitations within a partly filled d shell can absorb light far below this gap.", "Spin–orbit coupling, which is left out, may change this gap.", "The remaining notes are on the crystal's structure and ground state.", "A non-collinear magnetic order, of which none was calculated, may be lower.", "r²SCAN+rVV10 can choose the wrong magnetic order, or give one to a crystal that really has none."], "caution": "The crystal's structure or ground state is in some doubt; see the notes after the results.", "structure": {"cell": {"a": 6.828, "c": 5.689}, "sites": [["Tl", "2d", "1/3", "2/3", 0.2282], ["Tc", "1a", 0, 0, 0], ["Cl", "6i", 0.1643, 0.8357, 0.7658]], "relaxed_in": "r²SCAN+rVV10", "starting_structure": "a calculated one from the Open Quantum Materials Database"}, "values": {"band_gap_eV": 2.82, "gap_type": "indirect", "least_direct_gap_eV": 3.02, "band_gap_with_spin_orbit_eV": null}, "ground_state": {"method": "r²SCAN+rVV10", "program": "dft", "energy_above_hull_meV_per_atom": 23, "band_gap_eV": 1.82, "band_gap_with_spin_orbit_eV": 1.79, "magnetic_order": "antiferromagnetic"}, "notes_on_the_results": {"notes": ["HSE06 with spin–orbit coupling isn't set up here for magnets. The change that the coupling makes in r²SCAN+rVV10 would leave a gap of 2.79 eV, but what it does to this partly filled shell there needn't hold in HSE06.", "The remaining notes are on the crystal's structure and ground state.", "The crystal's relaxation began in space group C2/m with 9 atoms in the primitive cell, and ended within 0.03 Å of the higher symmetry of space group P-3m1.", "The crystal's strongest bonds, judged by their lengths, formed layers before its relaxation, and now form a three-dimensional network.", "The crystal lies 23 meV per atom above another structure of this formula, one from Alexandria in space group Fm-3m."]}, "run_times": {"this_property": ["HSE06 single point with band energies (18 atoms, 18 k-points, bands at 9 k-points, spin-polarised): 2.2 min on 16 vCPUs (Intel Xeon)."]}}